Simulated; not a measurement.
{"film": "amorphous InGaZnO₄", "defect": "an oxygen vacancy", "method": "Plane-wave PAW DFT in VASP 6.6.1, with the potentials In_d, Ga_d_GW, Zn, O and H, at 450 eV, in a periodic amorphous cell of about 72 metal atoms, made self-consistent at the one k-point (¼, ¼, ¼). Each run begins with a rough one in PBEsol, which in a charged cell gives a BRMIX warning, as it starts from neutral atoms. Every run is a single point at a structure that r²SCAN relaxed in our DFT code, in a cell that a learned potential had quenched. A defect's structure is a minimum from a search about one site. It needn't be the lowest there, nor its charge the stable one. The cell has one defect for about 100 O, and a uniform background cancels any charge. Its O are matched to the perfect film's by the least movement, which also names any vacant site, and a distance from the defect is from the nearest of that site and its H. r²SCAN and LAK are meta-GGAs, and HSE06 is a screened hybrid. A quadrupole coupling, as NMR sees it, is C_Q = eQV_zz/h, where V_zz is the largest principal value in size of the electric field gradient at the nucleus, with the atoms at rest and no spin. η is that tensor's asymmetry, from 0 to 1, and near 1 the sign of C_Q means little. Q is 2.85783 for ²H, −25.58 for ¹⁷O, 772 for ¹¹⁵In, 107 for ⁷¹Ga and 122 for ⁶⁷Zn, in mb (Pyykkö, Mol. Phys. 116, 1328, 2018), the last good to 8%. The cores are frozen, so their polarisation is left out. The atoms described are any H, any hydroxyl's O, the nearest metal to any H on metal and, where electrons are trapped, the nearby metal or pair of metals whose spheres gain most s electrons in r²SCAN. Beside an H, those must also match the metals that hold the electrons in our DFT code. If that leaves no O or no metal, the most changed one is added, which is that within 4 Å whose 1s level the defect moves most, up or down. In, Ga and Zn count as bonded to O within 2.65, 2.35 and 2.5 Å, and to H within 2.45, 2.2 and 2.25, and H to O within 1.3.", "film's_making": "The film is modelled by 8 cubic, periodic and stoichiometric cells of 168 atoms, with no surface and no hydrogen of their own. A learned potential cooled each from a melt, at 10 K/ps from 1,900 to 700 K, at no pressure. r²SCAN relaxed the cells to zero pressure, though a cube keeps a shear stress of about 1 GPa, and aged them: it put a vacancy (neutral, and +2) or a proton at each O, or a hydride beside each metal atom, relaxed, undid that and relaxed again, and kept any form that was over 0.04 eV lower with no O–O or metal–metal bond. A wider search can still find lower ones. A sputtered or ALD film isn't made so, and its structure may differ.", "known_errors": "Against PySCF's r²SCAN with all electrons in 11 small molecules, the gradients at In, Ga and Zn were on average 10 to 12% too small with the usual potentials, and 2 to 4% with semicore ones, which free the next s and p shells. With either they were about 4% too small at O, and 3% too large at H. In four cells of amorphous InGaZnO₄, semicore potentials raised In's by 10%, Ga's by 9% and Zn's by 4%. No value here is corrected for that. In five defects' cells with the usual potentials, a cutoff of 600 eV or four k-points moved an element's in r²SCAN by under 1% on average. No larger cell was tried, and no second code has repeated a film.", "lab_check": "Against seven measured couplings of Zn, Ga and O in crystalline oxides and hydroxides, r²SCAN's median miss was 20%, which misses our bar of 15%, LAK's 20% and HSE06's 18%. r²SCAN's were 20 to 26% too small at three Ga, 43% at the one Zn, and up to 17% too large at three O. With semicore potentials, which we tried afterwards, its median miss was 18%. We found none at In or H, or in a film.", "series": "Quadrupole couplings: oxygen vacancies in amorphous InGaZnO₄", "cell": {"name": "cell 3, site 119", "atoms_with_no_defect": "In24 Ga24 Zn24 O96", "side_Å": 12.92, "film's_density_g/cm³": 5.84}, "charge": "0", "metals_about_the_vacant_site_in_the_perfect_film": "InGaZn2", "atoms_within_4_Å_of_the_defect_or_described_below,_by_their_numbers_in_this_cell,_xyz_in_Å": "the vacant site: 0.00 0.00 0.00; Ga 26: -1.60 -0.28 0.49; Zn 71: 0.43 0.68 1.62; O 152: 0.49 -0.16 -2.19; Zn 55: 0.62 -1.83 -1.26; In 18: 0.95 1.71 -1.34; O 98: 1.77 1.72 0.55; O 151: -2.15 -1.46 -0.81; O 117: 0.59 -2.90 0.31; O 155: 0.86 -0.85 2.82; O 122: -2.89 1.11 0.46; Zn 70: -1.52 -0.96 -2.69; O 161: -2.06 -1.19 2.20; O 142: -0.87 2.98 -1.09; In 14: -0.26 -2.49 2.16; Ga 41: -2.53 2.02 -1.13; O 95: 2.86 -1.71 -1.36; O 145: -2.41 0.89 -2.59; O 149: -0.35 1.60 3.44; O 139: 3.42 -0.90 1.57; O 88: -0.46 -2.80 -2.74", "about_this_form": ["In r²SCAN this form's highest filled level lies 0.3 to 0.7 eV under the conduction edge. "], "nuclei": [{"nucleus": "¹⁷O of atom 95", "is": "the most changed O within 4 Å", "neighbours_(and_how_many_O_each_metal_has)": "Ga at 1.91 Å (4 O), Ga at 1.94 Å (4 O), In at 2.20 Å (5 O), Zn at 2.24 Å (4 O)", "from_the_defect_Å": 3.59, "in_the_perfect_film": "Ga at 1.90 Å (4 O), Ga at 2.00 Å (5 O), In at 2.11 Å (5 O), Zn at 2.25 Å (5 O)", "moved_from_there_Å": 0.18, "in_the_perfect_film_in_r²SCAN": {"C_Q_MHz": 3.35, "η": 0.24}, "C_Q_MHz": {"r²SCAN": 3.16, "LAK": 3.05, "HSE06": 3.27}, "η": {"r²SCAN": 0.83, "LAK": 0.81, "HSE06": 0.83}}, {"nucleus": "⁷¹Ga of atom 26", "is": "a metal with a share of the trapped electrons", "neighbours": "O at 1.84, 1.90 and 1.99 Å; nearest metal Zn at 2.51 Å", "from_the_defect_Å": 1.69, "in_the_perfect_film": "O at 1.79, 1.86, 1.86 and 1.90 Å; nearest metal Ga at 2.95 Å", "moved_from_there_Å": 0.28, "s_electrons_gained_in_r²SCAN": 0.12, "in_the_perfect_film_in_r²SCAN": {"C_Q_MHz": -14.1, "η": 0.77}, "C_Q_MHz": {"r²SCAN": -23.8, "LAK": -25.2, "HSE06": -25.4}, "η": {"r²SCAN": 0.8, "LAK": 0.76, "HSE06": 0.76}}, {"nucleus": "⁶⁷Zn of atom 71", "is": "a metal with a share of the trapped electrons", "neighbours": "O at 1.99, 2.00 and 2.18 Å; nearest metal Ga at 2.51 Å", "from_the_defect_Å": 1.81, "in_the_perfect_film": "O at 1.96, 2.03, 2.05, 2.14 and 2.30 Å; nearest metal Zn at 2.68 Å", "moved_from_there_Å": 0.99, "s_electrons_gained_in_r²SCAN": 0.09, "in_the_perfect_film_in_r²SCAN": {"C_Q_MHz": 26.1, "η": 0.72}, "C_Q_MHz": {"r²SCAN": 17.3, "LAK": 18.3, "HSE06": 18.5}, "η": {"r²SCAN": 0.99, "LAK": 0.84, "HSE06": 0.82}}], "other_atoms_within_4_Å": {"columns": "the atom (and its neighbours), its distance from the defect in Å, C_Q in MHz in the perfect film in r²SCAN, the same here in r²SCAN, LAK and HSE06, and η here in r²SCAN", "rows": ["O 152 (InGaZn2, was InGa2Zn) 2.25 1.93 3.40 3.20 3.53 0.43", "Zn 55 (4 O, was 5 O) 2.31 -31.2 -34.0 -34.5 -35.5 0.71", "In 18 (5 O, was 6 O) 2.38 -208 -287 -285 -304 0.11", "O 98 (In2Zn, was In2GaZn) 2.53 -1.43 3.61 3.30 3.80 0.30", "O 151 (GaZn2) 2.72 4.44 -4.83 -4.58 -4.85 0.84", "O 117 (InGaZn) 2.97 5.25 5.16 4.86 5.33 0.20", "O 155 (In2Zn, was In2Zn2) 3.07 3.88 4.81 4.50 4.99 0.15", "O 122 (InGa2) 3.12 5.50 6.11 5.69 6.36 0.74", "Zn 70 (6 O, was 5 O) 3.24 10.7 -5.4 -5.5 -5.3 0.44", "O 161 (InGaZn2) 3.24 1.94 1.33 1.25 -1.26 0.95", "O 142 (In3Ga) 3.29 2.66 -2.55 -2.44 -2.61 0.92", "In 14 (5 O) 3.31 306 282 279 296 0.51", "Ga 41 (4 O) 3.43 6.3 7.3 7.3 7.7 0.42", "O 145 (InGaZn) 3.65 5.49 4.63 -4.39 4.80 1.00", "O 149 (GaZn3, was GaZn2) 3.81 5.83 -2.63 -2.54 -2.74 0.72", "O 139 (GaZn2, was GaZn3) 3.87 -3.90 5.40 5.10 5.55 0.61", "O 88 (InGaZn2) 3.94 -3.24 3.47 -3.34 3.64 0.97"]}, "run_times": ["r²SCAN ground state, with core levels and field gradients, in VASP, 2 runs (167 to 168 atoms): 440 to 523 s each on 16 vCPUs (AMD EPYC).", "LAK ground state, with core levels and field gradients, in VASP (167 atoms): 640 s on 16 vCPUs (Intel Xeon).", "HSE06 ground state, with core levels and field gradients, in VASP (167 atoms): 3,060 s on 16 vCPUs (AMD EPYC)."]}